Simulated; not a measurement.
{"material": "amorphous Nb₃₉Si₃₇Ge₂₄ oxide", "nominal_atomic_percent": {"Ge": 7.51, "Nb": 12.21, "O": 68.7, "Si": 11.58}, "how_its_cells_were_made": "The learned potential PET-MAD-S 1.6 cooled 6 melts of about 98 atoms (starting temperature 3600 to 4100 K) at 80 to 91 K/ps, with its pressure corrected to DFT's, to 45% of their starting temperature, and then to 300 K in a few ps. VASP, in r²SCAN+rVV10 without spin, then relaxed each glass's atoms and volume at 0 K. Springs kept the hot anions from pairing. So fast a quench leaves more disorder than a real glass has, and the composition may really crystallise or unmix.", "cells": 6, "density": {"method": "The volume that VASP's r²SCAN+rVV10 gave after the learned potential's quench.", "known_error": "It was 4% from the measured density (root mean square) in 45 oxide glasses and dense films.", "caution": "Some of these results are doubtful; see the notes after them.", "g_per_cm3": 3.24, "notes_on_the_results": {"caution": ["In cell 3, 13% of the volume lies over 2.2 Å from any atom, where another cell of this glass has 3%. Such holes can put the density, the conductivity and the dielectric constants far under a dense film's."]}}, "thermal_conductivity": {"method": "Calculated by the harmonic theory of Allen and Feldman, in r²SCAN+rVV10 without spin, by our plane-wave PAW DFT code. That relaxed each cell's atoms again at its volume, to 0.003 eV/Å, and found its force constants by perturbation theory, at 500 eV and Γ. They were interpolated to 4×4×4 wavevectors, with the long-ranged forces of the Born charges. A mode's diffusivity sums its couplings to the others by the heat flux, and we gave that sum's delta function a Gaussian's standard deviation of 1.2 to 1.3 meV, which is four spacings of the lower half of the modes. The modes have Bose–Einstein statistics, and the structure is frozen at every temperature. Anharmonicity, the long free paths of sound waves, any electrons' heat and a film's interfaces are left out.", "known_error": "It usually reads low, and it failed its check on films. For about 55 bulk oxide glasses at room temperature, it gave a median 0.8 of the measured value, and 0.65 to 1.1 for eight in ten. About a quarter of those were measured as diffusivities, which we multiplied by our own heat capacities. For 19 oxide and nitride films the median was 0.8 too, but that range was 0.5 to 1.6, and it predicted the changes between one laboratory's films no better than assuming none. In–Zn and In–Ga–Zn oxides read 0.45 to 0.75, and no oxide of Hf or Zr could be checked. Other temperatures are nearly unchecked, and the cold values can be much lower still, as Si₃N₄'s was at 100 K.", "numerical_tests": "In tests on three to fourteen oxide cells each, other k-points, a higher cutoff or HSE06 moved the value at 300 K by under 2%. Twice the atoms moved Al₂O₃'s by 2%, and SiO₂'s by −1 ± 8%. VASP's force constants, with our own sum, agreed within 3% in two cells.", "cautions": ["Some of these results are doubtful; see the notes after them."], "at_300_k_w_per_m_k": 0.628, "its_standard_error_over_the_cells": 0.03, "by_cell_at_300_k_w_per_m_k": {"1": 0.761, "2": 0.632, "3": 0.508, "4": 0.608, "5": 0.609, "6": 0.651}, "thermal_diffusivity_at_300_k_mm2_per_s": 0.355, "by_temperature_w_per_m_k": {"100 K": 0.358, "150 K": 0.468, "200 K": 0.539, "250 K": 0.59, "300 K": 0.628, "400 K": 0.681, "500 K": 0.713, "600 K": 0.735}, "notes_on_the_results": {"cautions": ["In cells 4, 5 and 6, some interpolated modes away from Γ are imaginary, and are left out."]}}, "minimum_thermal_conductivity": {"method": "Cahill and Pohl's formula, for comparison, with the speeds of sound from Voigt's averages of VASP's r²SCAN+rVV10 elastic constants. For those a learned potential proposed how the ions follow a strain.", "known_error": "For about 75 oxides and nitrides, the value at 300 K was a median 1.0 times the measured one, and 0.7 to 1.6 for eight in ten. Such cells' Young's moduli average about a fifth under the measured ones, so the speeds are probably a tenth low.", "longitudinal_and_transverse_speeds_km_per_s": [4.45, 2.6], "at_300_k_w_per_m_k": 0.79, "at_high_temperature_w_per_m_k": 0.85}, "thermodynamics": {"method": "Our harmonic sums over the same r²SCAN+rVV10 modes of our DFT code, at constant volume.", "known_error": "They weren't checked against measurements. They leave out anharmonicity, expansion, the glass transition and the configurational entropy.", "heat_capacity_j_per_g_k": {"100 K": 0.223, "150 K": 0.332, "200 K": 0.418, "250 K": 0.488, "300 K": 0.543, "400 K": 0.623, "500 K": 0.674, "600 K": 0.707}, "vibrational_entropy_at_300_k_j_per_k_and_mole_of_atoms": 17.8, "zero_point_energy_mev_per_atom": 85.2}, "vibrations": {"method": "Our sums over the same harmonic r²SCAN+rVV10 modes and Allen–Feldman diffusivities of our DFT code, with the cells pooled. A participation ratio is 1 where all atoms share a mode's energy equally.", "known_error": "They weren't checked against measurements. In four cells of various glasses, VASP's wavenumbers agreed within about 5 cm⁻¹ (root mean square). So small a cell describes the lowest band poorly, and overstates a localised mode's participation ratio.", "columns": ["per cent of the modes", "their mean diffusivity in mm²/s", "per cent of the conductivity at 300 K", "their mean participation ratio at Γ", "per cent of the infrared intensity at Γ, by the Born charges of every cell"], "by_wavenumber_per_cm": {"0 to 100": [9.0, 0.672, 24.9, 0.38, 0.3], "100 to 200": [14.9, 0.498, 29.6, 0.45, 1.9], "200 to 300": [15.9, 0.368, 21.6, 0.43, 6.8], "300 to 400": [13.0, 0.24, 10.4, 0.38, 7.6], "400 to 500": [9.4, 0.167, 4.5, 0.29, 8.0], "500 to 600": [7.6, 0.128, 2.3, 0.2, 7.9], "600 to 700": [6.8, 0.141, 1.9, 0.17, 12.1], "700 to 800": [5.3, 0.181, 1.5, 0.15, 15.3], "800 to 900": [5.2, 0.209, 1.3, 0.15, 14.6], "900 to 1000": [5.4, 0.208, 1.0, 0.15, 12.7], "1000 to 1100": [5.6, 0.194, 0.8, 0.14, 9.3], "1100 to 1200": [2.0, 0.142, 0.2, 0.07, 3.3], "1200 to 1300": [0.1, 0.057, 0.0, 0.03, 0.2]}}, "dielectric_response": {"method": "Perturbation theory in r²SCAN+rVV10 by our DFT code, on a shifted 2×2×2 mesh, with the ions' part from the harmonic modes at Γ. One soft mode can dominate that part in a cell, so these are medians over every cell.", "known_error": "These weren't themselves checked against measurements. In 356 oxide cells both constants were a median 2% above those of a method in VASP, whose static constant erred by about 25% against measured oxides. That one was 1.6 to 1.8 times too high for five of nine films with much La or Zr, and only 0.4 to 0.6 of the four highest measured constants, those of Nb₂O₅, SrTa₂O₆, LaLuO₃ and a bismuth borate.", "electronic_dielectric_constant": 2.96, "static_dielectric_constant": 8.31, "mean_born_charges_e": {"Ge": 3.62, "Nb": 5.27, "O": -1.95, "Si": 3.65}}, "run_times": ["r²SCAN+rVV10 relaxation, perturbation theory with a field and Allen–Feldman sums in our DFT code, 6 runs (96 to 102 atoms): 436 to 868 s each on 16 vCPUs (AMD EPYC)."]}